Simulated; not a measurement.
{"step": "Al(CH3CH(CH2)CH3)Cl2* → AlCl2* + CH3CH(CH2)CH3*", "abbreviations": {"CH3CH(CH2)CH3": "isobutyl, C4H9"}, "face": "RuAl(100)", "about": "Part of a network of reactions for the thermal atomic layer deposition of RuAl on itself. The slab was cut from the crystal at rev-vdW-DF2's lattice (a = 2.993 Å), and is 8.8 Å thick, with its lowest 57% of atoms held and Al outermost. In rev-vdW-DF2 it had the lowest surface energy of 8 endings of 5 low-index faces that aren't polar, each in its smallest cell, at chemical potentials midway between those of the film's equilibria with its two neighbouring solids. In rev-vdW-DF2's tests of this slab with Cl, CO and an adatom, a finer k-mesh than the energies' moved an energy of adsorption by up to 0.02 eV (0.9%), a wider cell (where the site was the same) by 0.02 eV (0.9%), and more held layers by 0.02 eV (1.2%), where the percentages are of those energies' mean size.", "method": "Plane-wave PAW DFT in our DFT code. rev-vdW-DF2 made the structures and vibrations, from starts that learned potentials proposed, and r²SCAN+rVV10, optB88-vdW and RPBE are single points on those structures. optB88-vdW is close kin to rev-vdW-DF2, so their agreement shows little, and RPBE has no dispersion, so it binds large fragments too weakly. A star marks what is adsorbed. Each fragment is alone in its cell on a clean face, where a film that grows is crowded and rough. Energies are electronic, with no zero-point energy unless they say so. The slab is Al48Ru36, with its lowest 48 atoms held, in a cell of 1.07 nm² by 27.5 Å, with a dipole correction. Its k-mesh is 2×2 shifted for structures and 3×3 for energies, which are extrapolated from a Gaussian smearing of 0.2 eV. Each energy had a search for lower electronic states. rev-vdW-DF2's also tested for a magnet, and the other methods have spin only where it found one. Wavenumbers are with the slab held still, so by the reduced mass the stretch of a bond to one of its atoms is too low, by up to about half where that atom is much the lighter. Reactants and products are each at their lowest found, and apart, from runs that aren't among those timed here. Free molecules and solids were relaxed in rev-vdW-DF2 too, in cells and meshes of their own, and each method has one cutoff for them and the slab. Atoms count as bonded within 1.22 times the sum of their covalent radii plus 0.1 Å, and hollows of different stacking aren't told apart.", "search": "The learned potential PET-MAD began 18 scans and 40 guesses with the bonds half made, and refined the lowest, which it also tried at 24 other places. Another learned potential climbed from 32 copies of the lowest tops. DFT tried 4 of the lowest paths, and a lower one may exist. Moves between sites and conformers are taken to be faster than the step. One calculator jumped between all these structures, which is the likely cause of any warning on its trajectory's energy.", "known_errors": ["Against 15 barriers of small molecules on Ru, Rh, Ir and NiAl, derived from measurements (three are those of functionals that match molecular beams, one of them RPBE), the mean absolute error was 0.41 eV (46% of the mean size) in rev-vdW-DF2, 0.50 (55%) in r²SCAN+rVV10, 0.35 (39%) in optB88-vdW and 0.16 (18%) in RPBE. On average rev-vdW-DF2 put the 7 from the gas 0.56 eV (77%) too low, the 5 splittings on the surface 0.29 eV (31%) too low and the 3 recombinations 0.28 eV (22%) too high. In rev-vdW-DF2, 29 differences between them of over 0.2 eV (0.87 on average) were 58% off, and 86% had the right sign. So rev-vdW-DF2 missed our pass mark (0.2 eV and 25%, with differences under 50% off and 85% right in sign). RPBE met it. Trends between faces are barely tested. No measured case had a halogen, a precursor or a large ligand, or was on Mo or a silicide.", "In all 26 whole reactions that were checked against tabulated enthalpies (of metal halides, carbonyls and RuO₄), all four methods put the way from the gaseous precursor to the film too far uphill, by a mean 1.6 to 1.9 eV a molecule (47% to 57% of the mean size). Their spread doesn't show this error, and how it's shared among the steps is unknown.", "A random 162 steps were searched again on PET-MAD alone, about three times as hard and from another seed. In rev-vdW-DF2 its top was over 0.1 eV lower (about 14% of a typical barrier) in 24, and that much higher in 11. Only 10 of the lower ones were converged saddles that lead to the products, and those were at most 0.5 eV lower.", "As a test of the program alone, VASP made r²SCAN+rVV10 single points on the same structures for 1099 steps of smaller fragments without spin. Its barriers differed from our DFT code's by a mean 0.004 eV (0.6% of their mean size), and by at most 0.03."], "outcome": "The top is a saddle that was converged on DFT's forces, with a negative curvature along its mode. DFT relaxations from its two sides gave the structures before and after it. Those could stop at 0.05 eV/Å, so either may be a shelf and no true minimum.", "top_above_the_reactants_eV": {"rev-vdW-DF2": 1.13, "r²SCAN+rVV10": 1.25, "optB88-vdW": 1.14, "RPBE": 1.11, "range": "0.14 eV, 12% of their mean size (0.12 eV without RPBE)"}, "top_above_the_free_molecule_eV": {"rev-vdW-DF2": -1.22, "r²SCAN+rVV10": -1.21, "optB88-vdW": -1.31, "RPBE": -0.09, "range": "1.22 eV, 127% of their mean size (0.10 eV without RPBE)", "signs": "agree"}, "reaction_energy_eV": {"rev-vdW-DF2": 0.69, "r²SCAN+rVV10": 0.83, "optB88-vdW": 0.7, "RPBE": 0.54, "range": "0.29 eV, 42% of their mean size (0.14 eV without RPBE)", "signs": "agree"}, "rates": {"about": "By transition-state theory, at kT/h over the highest in free energy of the top and the two sides, with no tunnelling, diffusion or count of equivalent paths. Where two fragments meet, a constant is per site, and is to be multiplied by both coverages. The adsorbate's atoms vibrate harmonically on a rigid slab, with imaginary modes and those under 50 cm⁻¹ raised to that, which understates the entropy of what is loosely bound.", "°C": [200, 300, 400], "forward": {"rev-vdW-DF2_zero_point_change_to_the_top_eV": -0.06, "rev-vdW-DF2_prefactor_over_the_top_at_300_°C_per_s": "1.4e+13", "log10_rate_constant_per_s": {"rev-vdW-DF2": [1.7, 3.7, 5.2], "r²SCAN+rVV10": [0.5, 2.7, 4.3], "optB88-vdW": [1.6, 3.7, 5.1], "RPBE": [1.9, 3.9, 5.3], "range": [1.4, 1.2, 1.0], "range_without_RPBE": [1.2, 1.0, 0.9]}}, "backward": {"rev-vdW-DF2_zero_point_change_to_the_top_eV": -0.03, "rev-vdW-DF2_prefactor_over_the_top_at_300_°C_per_s": "2.0e+12", "log10_rate_constant_per_s": {"rev-vdW-DF2": [7.9, 8.7, 9.2], "r²SCAN+rVV10": [8.1, 8.9, 9.4], "optB88-vdW": [7.8, 8.6, 9.2], "RPBE": [6.5, 7.5, 8.2], "range": [1.6, 1.4, 1.2], "range_without_RPBE": [0.3, 0.3, 0.2]}}, "from_the_gas": {"about": "Of an ideal gas that is trapped at every collision, and then either leaves or takes this step, on 15 sites a nm².", "collisions_per_site_and_s_at_10_Pa": [6500.0, 5900.0, 5400.0], "log10_chance_per_collision": {"rev-vdW-DF2": [0.0, 0.0, 0.0], "r²SCAN+rVV10": [0.0, 0.0, 0.0], "optB88-vdW": [0.0, 0.0, 0.0], "RPBE": [-4.4, -4.5, -4.5], "range": [4.4, 4.5, 4.5], "range_without_RPBE": [0.0, 0.0, 0.0]}}}, "in_rev-vdW-DF2": {"apart": {"Al(CH3CH(CH2)CH3)Cl2*": "Al to 4 Al and 1 Ru; Cl to 1 Al (×2)", "AlCl2*": "Al to 4 Al and 1 Ru; Cl to 1 Al", "CH3CH(CH2)CH3*": "C to 1 Al"}, "along_the_path": {"before": {"eV_against_the_top_on_the_structures_mesh": -0.85, "parting_Al1–C2_Å": 2.14, "bonded": "Al to 4 Al and 1 Ru; C to 1 Al; Cl to 1 Al"}, "top": {"eV_against_the_top_on_the_structures_mesh": 0.0, "parting_Al1–C2_Å": 3.76, "bonded": "Al to 4 Al and 1 Ru; C to 2 Al; Cl to 1 Al"}, "after": {"eV_against_the_top_on_the_structures_mesh": -0.53, "parting_Al1–C2_Å": 4.98, "bonded": "Al to 4 Al and 1 Ru; C to 1 Al; Cl to 1 Al"}}, "at_the_top": {"bonds_to_the_slab_Å": {"Al1–Ru(s)": [2.37], "Al1–Al(s)": [2.78, 2.83, 2.9, 2.9], "C2–Al(s)": [2.23, 2.38], "Cl16–Al(s)": [2.57]}, "own_bonds_Å": {"C2–C5": 1.53, "C5–C7": 1.53, "C5–C11": 1.53, "Al1–Cl15": 2.15, "Al1–Cl16": 2.24}, "bader_charge_e": -0.6, "bader_charges_e": {"Al1": 1.92, "C2": -0.75, "C5": 0.07, "C7": 0.01, "C11": 0.02, "Cl15": -0.82, "Cl16": -0.87}, "work_function_eV": {"clean": 3.36, "with_it": 3.84}, "d_band_centre_of_the_bonded_atoms_when_clean_eV": -1.24, "largest_move_of_a_slab_atom_Å": 0.65, "wavenumbers_cm-1": "130i 41 55 60 62 71 76 125 147 151 166 216 232 240 245 302 377 400 404 496 507 803 885 933 940 975 1024 1120 1156 1160 1261 1274 1343 1354 1366 1426 1432 1445 1447 2617 2775 2897 2915 2920 2962 2983 2992 2998", "structure_Å": "Al1 0.00 0.00 1.75; C2 3.71 -0.54 2.05; H3 4.14 -1.57 2.19; H4 2.74 -0.69 2.55; C5 4.57 0.47 2.81; H6 5.21 1.02 2.07; C7 3.69 1.53 3.49; H8 3.01 2.02 2.76; H9 4.30 2.32 3.96; H10 3.07 1.07 4.27; C11 5.53 -0.19 3.80; H12 6.18 0.56 4.28; H13 4.97 -0.71 4.59; H14 6.17 -0.92 3.29; Cl15 0.17 -1.49 3.30; Cl16 -0.37 1.98 2.74; Ru(s) 0.09 -0.02 -0.61; Al(s) -2.21 -0.48 0.05; Al(s) 0.52 -2.30 0.06; Al(s) -0.42 2.26 0.18; Al(s) 2.44 0.31 0.22; Al(s) 4.51 -1.23 0.08"}}, "notes": ["No barrier was sought between the gas and its adsorbed state."], "run_times": ["a search for a fragment's poses with the learned potential PET-MAD (100 atoms): 733 s on 16 vCPUs (AMD EPYC).", "a search for a step's saddles with the learned potential PET-MAD (100 atoms): 2,097 s on 16 vCPUs (AMD EPYC).", "rev-vdW-DF2 search for a saddle and its ends in our DFT code, with the learned potential PET-MAD choosing the steps, 2 runs (100 atoms): 628 to 910 s each on 16 vCPUs (AMD EPYC, Intel Xeon).", "rev-vdW-DF2 relaxation of a slab in our DFT code (84 atoms): 28 s on 16 vCPUs (AMD EPYC).", "rev-vdW-DF2 single point on a slab in our DFT code, with a search for lower electronic states, 3 runs (84 to 100 atoms): 16 to 314 s each on 16 vCPUs (AMD EPYC).", "r²SCAN+rVV10 single point on a slab in our DFT code, with a search for lower electronic states, 2 runs (84 to 100 atoms): 105 to 270 s each on 16 vCPUs (AMD EPYC, Intel Xeon).", "optB88-vdW single point on a slab in our DFT code, with a search for lower electronic states, 2 runs (84 to 100 atoms): 30 to 113 s each on 16 vCPUs (AMD EPYC, Intel Xeon).", "RPBE single point on a slab in our DFT code, with a search for lower electronic states, 2 runs (84 to 100 atoms): 25 to 51 s each on 16 vCPUs (AMD EPYC, Intel Xeon).", "searches for saddles and their ends with a learned potential, and not DFT (100 atoms): 23 s on one shared H100.", "rev-vdW-DF2 force constants of an adsorbate by finite differences in our DFT code, 3 runs (100 atoms): 521 to 772 s each on 16 vCPUs (AMD EPYC)."]}